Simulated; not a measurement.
{"formula": "SmAlO3", "space_group": "Pnma", "property": "core-level binding energy in X-ray photoemission", "of": {"line": "Al 2p3/2"}, "method": {"name": "HSE06 without the valence electrons' spin–orbit coupling, with a core electron taken out of one atom in a supercell of 80 atoms, and the valence electrons relaxed (ΔSCF)", "program": "our DFT code", "known_error": "In our tests without moments, this calculation in HSE06 missed 25 measured lines of B to Ti by 0.45 eV on average, mostly on the low side."}, "notes": ["The hole leaves the supercell charged. Our DFT code adds 0.54 eV for its periodic images, with the electrons' permittivity of 4.0 to 4.2 that it gives in r²SCAN.", "Counted from the valence band's top, an energy tells as much of that top as of the atom's charge, and a spectrum that is counted from the Fermi level would lie higher.", "The 4f electrons of Sm are held in the core, so the line is counted from a valence band's top that leaves out their levels, though those may be the real crystal's highest filled ones.", "The energies are the calculation's own, with no measured line to set their scale. In the supercell, our DFT code's search for a lower state of the electrons was off. Satellites, vibrations and surfaces are left out.", "The remaining notes are on the crystal's structure and ground state.", "Sm is calculated as trivalent, with its 4f electrons held in the core, so their moment and levels are left out. Its PAW file is pslibrary's, regenerated with an added f projector that was set by agreement with VASP.", "Sm's empty 4f level may really lie below the conduction band, and narrow the gap.", "The gap in r²SCAN is usually too narrow, unless a real 4f level lies inside it."], "structure": {"cell": {"a": 5.291, "b": 7.47, "c": 5.283}, "sites": [["Sm", "4c", 0.0292, 0.25, 0.4927], ["Al", "4a", 0, 0, 0], ["O", "4c", 0.4896, 0.25, 0.568], ["O", "8d", 0.2229, 0.5364, 0.7237]], "relaxed_in": "r²SCAN", "starting_structure": "a measured one from the Crystallography Open Database"}, "values": {"binding_energy_from_the_valence_band_top_eV": 70.71, "counted_from": "the valence band's top"}, "ground_state": {"method": "r²SCAN", "program": "our DFT code", "energy_above_hull_meV_per_atom": 0, "magnetic_order_without_4f_moments": "none"}, "notes_on_the_results": {"notes": ["The same calculation in plain r²SCAN gives 73.06 eV. Part of that difference is the core's own, and alike in all of the element's crystals."]}, "run_times": {"this_property": ["Our DFT code, HSE06 single point (20 atoms, 32 k-points): 62 s on 16 vCPUs (AMD EPYC).", "Our DFT code, r²SCAN DFPT permittivity and Born charges with their ground state (20 atoms, 54 k-points): 61 s on 16 vCPUs (AMD EPYC).", "pydefect, image-charge correction: 2 s on 4 vCPUs (AMD EPYC).", "Our DFT code, HSE06 ΔSCF core-level binding energy from a ground state and a spin-polarised core-hole run (80 atoms, 8 k-points): 21 min on 32 vCPUs (AMD EPYC).", "Our DFT code, r²SCAN single point (20 atoms, 32 k-points): 8 s on 4 vCPUs (AMD EPYC).", "Our DFT code, r²SCAN ΔSCF core-level binding energy from a ground state and a spin-polarised core-hole run (80 atoms, 8 k-points): 63 s on 16 vCPUs (AMD EPYC).", "Together these used 12 vCPU-hours."]}}